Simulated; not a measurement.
{"formula": "MgAl2C2", "space_group": "P-3m1", "property": "shifts of the vibrations at Γ with pressure", "method": {"name": "harmonic modes at Γ, from force constants by perturbation theory in r²SCAN, in cells with 2% less and more volume, with the shape and atoms relaxed", "program": "The DFT code, with our own scripts for the modes and their slopes", "known_error": "In our tests on 14 insulators without moments, half of 62 measured slopes, all under 10 cm⁻¹ per GPa, were met within 0.4, and nine in ten within 1.1."}, "notes": ["A Grüneisen parameter is −d ln ν/d ln V, and a slope is that times the frequency over the bulk modulus, both at zero pressure and 0 K.", "Polar modes are taken at their transverse frequencies.", "In our tests, two codes' Grüneisen parameters differed by up to 0.15 for lines above 170 cm⁻¹, and mostly by up to 0.4 for those from 90 to 150, and none under 90 was compared.", "The remaining notes are on the crystal's structure and ground state.", "The gap in r²SCAN is typically 20 to 30% too narrow, by our tests."], "values": {"highest_mode_slope_cm-1_per_GPa": 5.3, "highest_mode_gruneisen_parameter": 1.12, "least_gruneisen_parameter_of_modes_from_50_cm-1": 0.68, "modes": [{"frequency_cm-1": 220, "symmetry": "Eu", "allowed_in": "infrared", "gruneisen_parameter": 2.92, "slope_cm-1_per_GPa": 4.6, "kinetic_energy_and_motion": "Mg 76%, Al 16%"}, {"frequency_cm-1": 287, "symmetry": "A2u", "allowed_in": "infrared", "gruneisen_parameter": 3.23, "slope_cm-1_per_GPa": 6.6, "kinetic_energy_and_motion": "C 51%, Mg 49%"}, {"frequency_cm-1": 314, "symmetry": "Eg", "allowed_in": "Raman", "gruneisen_parameter": 1.0, "slope_cm-1_per_GPa": 2.2, "kinetic_energy_and_motion": "Al 71%, C 29%"}, {"frequency_cm-1": 388, "symmetry": "A1g", "allowed_in": "Raman", "gruneisen_parameter": 1.44, "slope_cm-1_per_GPa": 4.0, "kinetic_energy_and_motion": "Al 88%"}, {"frequency_cm-1": 498, "symmetry": "A2u", "allowed_in": "infrared", "gruneisen_parameter": 0.68, "slope_cm-1_per_GPa": 2.4, "kinetic_energy_and_motion": "Al 47%, Mg 27%, C 25%"}, {"frequency_cm-1": 586, "symmetry": "A1g", "allowed_in": "Raman", "gruneisen_parameter": 0.95, "slope_cm-1_per_GPa": 4.0, "kinetic_energy_and_motion": "C 88%"}, {"frequency_cm-1": 653, "symmetry": "Eg", "allowed_in": "Raman", "gruneisen_parameter": 1.19, "slope_cm-1_per_GPa": 5.5, "kinetic_energy_and_motion": "C 71%, Al 29%; stretches Al–C"}, {"frequency_cm-1": 658, "symmetry": "Eu", "allowed_in": "infrared", "gruneisen_parameter": 1.12, "slope_cm-1_per_GPa": 5.3, "kinetic_energy_and_motion": "C 68%, Al 32%; stretches Al–C"}], "bulk_modulus_GPa": 140, "percent_change_of_axes_for_1_percent_of_volume": {"a": 0.27, "c": 0.47}}, "structure": {"cell": {"a": 3.373, "c": 5.785}, "sites": [["Mg", "1a", 0, 0, 0], ["Al", "2d", "1/3", "2/3", 0.3506], ["C", "2d", "1/3", "2/3", 0.7296]], "relaxed_in": "r²SCAN", "starting_structure": "a measured one from the Crystallography Open Database"}, "ground_state": {"method": "r²SCAN", "program": "dft", "energy_above_hull_meV_per_atom": 0, "magnetic_order": "none"}, "notes_on_the_results": {"notes": ["A separate calculation of its harmonic spectrum, by frozen waves, found no imaginary mode at its own wavevectors."]}, "run_times": {"this_property": ["r²SCAN relaxation in a fixed cell, 3 runs (5 atoms, 847 k-points, 4 steps): 5 to 6 s each on 4 vCPUs (Intel Xeon 6975P-C), summing to 17 s.", "r²SCAN relaxation in a fixed cell, 2 runs (5 atoms, 847 k-points, 2 steps): 7 to 13 s each on 4 vCPUs.", "r²SCAN DFPT Γ-point phonons with their ground state, 3 runs (5 atoms, 196 k-points): 7 to 21 s each on 4 vCPUs, summing to 36 s.", "Together these used 4.9 vCPU-minutes."]}}